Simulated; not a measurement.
{"formula": "K2MgRh2O6", "space_group": "R-3", "property": "band gap", "method": {"name": "HSE06, without phonons or spin–orbit coupling", "program": "dft", "known_error": "In our one test on a magnet of a 4d or 5d metal HSE06's gap was about 2 eV wider than the measured one, and in 44 magnetic insulators of 3d metals it missed by 0.7 eV on average."}, "notes": ["The least direct gap is taken within one spin.", "HSE06's band edges were sought on its k-mesh, at points where the ground state's bands lie at or near their edges, and where its own levels pointed to a narrower gap. So a place that symmetry doesn't fix is usually taken from those bands, and is only rough.", "An atomic sphere holds only a third to three quarters of a 4d or 5d ion's spin.", "Coordinates of k are in the reciprocal axes of the conventional cell.", "The remaining notes are on the crystal's structure and ground state.", "Without a U, r²SCAN can turn an insulating oxide or halide with moments into a metal.", "r²SCAN can give a metal moments that are too large, or that the real one lacks, and can choose the wrong order."], "caution": "Some of these results are doubtful; see the notes after them.", "structure": {"cell": {"a": 5.244, "c": 18.683}, "sites": [["K", "6c", 0, 0, 0.1657], ["Mg", "3a", 0, 0, 0], ["Rh", "6c", 0, 0, 0.3353], ["O", "18f", 0.0047, 0.3469, 0.9441]], "relaxed_in": "r²SCAN", "starting_structure": "a calculated one, made by putting other elements into a structure from the Materials Project or the Crystallography Open Database and relaxing it with the learned potential PET-OMat"}, "values": {"band_gap_eV": 1.21, "gap_type": "indirect", "valence_top_at": "zone-boundary point k = (0.5, 0, 0.5)", "conduction_bottom_at": "near k = (0, 0.47, 0.58)", "least_direct_gap_eV": 1.28, "least_direct_gap_at": "near k = (0.02, 0.45, 0.3)", "sizes_of_the_largest_moments_within_atomic_spheres_μB": {"Rh": 0.62}}, "ground_state": {"method": "r²SCAN", "program": "dft", "energy_above_hull_meV_per_atom": 48, "band_gap_eV": 0.0, "magnetic_order": "ferromagnetic", "kind_of_order_is_decided_in_this_method": false}, "notes_on_the_results": {"notes": ["Both edges belong to the minority spin.", "HSE06's state is the lower of two that were found with the d or f orbitals filled differently, by 5 meV per atom.", "HSE06 can hold up moments and open a false gap in a compound of a 4d or 5d metal that is really a metal, as many ruthenates and molybdates are.", "The structure was relaxed as a metal's, since r²SCAN leaves it no gap.", "The remaining notes are on the crystal's structure and ground state.", "The magnetic order is undecided, since the lowest states are too close to rank with confidence.", "The Rh ions lie on a symmetry axis and, by a rough count from the net moment, may have their d level partly filled. Uniform strains that split it led to no clearly lower state, but no run started from a Jahn–Teller distortion that alternates from ion to ion. So r²SCAN could have missed a gap that needs such a distortion, or an order of the orbitals or charges.", "The ground state leaves out spin–orbit coupling, which is strong on Rh, and can change or remove the moments, and with them the order and any gap."]}, "run_times": {"this_property": ["HSE06 single point with band energies, 4 runs (11 atoms, 100 k-points, spin-polarised): from 1.8 min (bands at 7 k-points) to 4.7 min (bands at 15 k-points) on 16 vCPUs (Intel Xeon), summing to 13 min.", "PBEsol+U single point (11 atoms, 25 k-points, spin-polarised): 41 s on 4 vCPUs (Intel Xeon).", "PBEsol+U search for the lowest filling of the orbitals (11 atoms, 25 k-points, spin-polarised, light settings): 4.3 min on 4 vCPUs (Intel Xeon).", "PBEsol+U single point, 5 runs (11 atoms, 25 k-points, spin-polarised): 20 to 32 s each on 4 vCPUs (Intel Xeon), summing to 2.2 min.", "Together these used 3.8 vCPU-hours."]}}